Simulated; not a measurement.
{"formula": "MgHfNiIr", "space_group": "F-43m", "property": "optical response and colour of a metal", "method": {"name": "r²SCAN", "program": "dft", "known_error": "In our tests on 21 metals, its reflectance near 633 nm missed the measured one by 4 percentage points in the median, but by 19 to 28 in copper, TiN and AuAl₂, and in an earlier test by 38 in VN."}, "notes": ["The spectrum is that of independent particles, without local fields or spin–orbit coupling. The free electrons' damping isn't calculated, but taken as 0.1 eV. The transitions between bands are smeared by 0.1 eV, and their lifetimes, which would smooth peaks and dips, are left out.", "A reflectance is a flat surface's at normal incidence, and the colour is that of its mirror reflection in daylight. They and ε are means over polarisations. The film is free-standing and has that mean ε, and the sunlight is AM1.5G. The sphere is far smaller than the wavelength, and a value for a range is a mean over photon energy. The dip is the lowest clear local minimum from 390 to 750 nm, and its place is only rough.", "The lowest plasmon is taken as the first energy at which ε₁ rises through zero with an ε₂ under 2, or under 5 if that zero is sharp. The strongest peak of energy loss can lie far higher. Over 8 eV ε₁ often grazes zero, so the plasmon can be many eV wide, and another zero could have counted. Its energy hasn't been tested against measurement."], "structure": {"cell": {"a": 6.279}, "sites": [["Mg", "4a", 0, 0, 0], ["Hf", "4b", 0.5, 0.5, 0.5], ["Ni", "4c", 0.25, 0.25, 0.25], ["Ir", "4d", 0.75, 0.75, 0.75]], "relaxed_in": "r²SCAN", "starting_structure": "a calculated one from the Alexandria database"}, "values": {"unscreened_plasma_energy_of_free_electrons_eV": 5.49, "lowest_plasmon_eV": 14.81, "interband_onset_eV": null, "reflectance_percent": {"450 nm": 36, "550 nm": 34, "633 nm": 45, "650 nm": 48}, "permittivity_at_633_nm": {"ε1": -2.0, "ε2": 8.4}, "dip_in_reflectance": {"wavelength_nm": 540, "reflectance_percent": 34}, "interband_ε2": {"0.5 eV": 64, "0.75 eV": 53, "1 eV": 32, "1.25 eV": 15, "1.5 eV": 12, "2 eV": 8.0, "3 eV": 9.1, "5 eV": 13}, "plasmonic_quality_−ε1/ε2_at_633_nm": 0.24, "colour_CIELAB": {"L*": 68, "a*": 5, "b*": 0, "C*": 5}, "sunlight_absorbed_by_an_opaque_piece_percent": 41, "daylight_through_a_10_nm_film_percent": 44, "absorption_of_a_small_sphere_in_water_um2_per_um3": {"400 to 700 nm": 20, "700 to 1350 nm": 6.7}, "mean_interband_ε2_from_800_to_2500_nm": 35}, "ground_state": {"method": "r²SCAN", "program": "dft", "energy_above_hull_meV_per_atom": 18, "magnetic_order": "none"}, "notes_on_the_results": {"notes": ["The mean ε₁ first rises through zero at 2.10 eV, but with an ε₂ of 8.2 that is too damped to count as a plasmon. The lowest zero that is sharp, or has little loss, is the plasmon at 14.81 eV.", "Up to 8 eV, the mean ε₂ of the transitions between bands has local peaks of 69 at 0.6 eV, 12 at 2.5 eV and 13 at 4.2 eV. It is already over 1 at 0.3 eV, the lowest energy that is looked at, so no onset is given. A clear window, in which it stays under 1 just above the plasmon, is looked for only where the plasmon lies under 5 eV.", "Between 0.5 and 5 eV, a small sphere of it in water absorbs with its most prominent peak at 1.96 eV, where its cross-section for each volume is 24 μm² per μm³ and ε is −2.0 + 8.4i. By 5 eV that cross-section has risen further, to 41. The sphere's plasmon needs ε₁ near −3.5 and a small ε₂."]}, "run_times": {"this_property": ["r²SCAN single point with independent-particle optics (4 atoms, 1,024 k-points, 72 bands, k·p interpolation between the k-points): 28 s on 4 vCPUs (AMD EPYC)."]}}